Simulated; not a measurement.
{"series": "Core levels after adsorption of CFx on bare Cu(111)", "what_changes": "the number of F", "about": "These values are gathered from the members' own records, and the series may have further members that aren't given here. A pair of members is compared in the methods that have both. The methods disagree on it if two put it in opposite orders, each by more than any stated margin, and it's otherwise too close to tell if one is within that margin. Signs are counted likewise. A percentage is null where the mean size is within the margin. Agreement between methods doesn't show that they're right.", "quantities": [{"quantity": "C 1s binding energy from the Fermi level, in eV", "methods_and_checks": ["Plane-wave PAW DFT in VASP 6.6.1, as the difference of total energies with and without a core hole, corrected on a surface for the hole's periodic images. Each functional takes the same structure, which r²SCAN+rVV10 in our DFT code relaxed, mostly from a learned potential's proposal. Each element's binding energies are tied to one measured line, so the functionals' agreement on their size shows little, and it's their changes between members that test them. The runs have a frozen core, and on our test molecules r²SCAN's 2p shifts of Al, Si, P and S were on average 6 to 7% larger than all-electron PySCF's, by up to 0.6 eV, and some metals' were off by as large a share or more. A small shift whose initial- and final-state parts nearly cancel can be off by a larger one. A member with unlike atoms of an element gives the sort that its note names. Unless the quantity names an element, that atom can be of another element from one member to the next, as the one that binds comes first. Outside metals each face has its own zero, its vacuum level, so a change of binding energy between faces includes that of their potentials, and spectra wouldn't show it as it stands. Members can differ in their site and coverage, and their own records have the known errors."], "members": [{"member": "CF", "note": "1s of C in CF, bonded to F, and to 3 Cu of the surface; its sort is unchecked against measurements", "r²SCAN": 284.58, "RPBE": 284.64, "PBEsol": 284.9}, {"member": "CF2", "note": "1s of C in CF2, bonded to 2 F, and to 2 Cu of the surface; its sort is unchecked against measurements", "r²SCAN": 286.33, "RPBE": 286.35, "PBEsol": 286.6}, {"member": "CF3", "note": "1s of C in CF3, bonded to 3 F, and to Cu of the surface; its sort is unchecked against measurements", "r²SCAN": 289.05, "RPBE": 288.93, "PBEsol": 289.04}], "agreement": {"margin": 0.1, "all methods": {"on_each_member's_sign": {"agree": 3, "disagree": 0}, "on_each_pair's_order": {"agree": 3, "disagree": 0}}, "RPBE against r²SCAN": {"on_each_member's_sign": {"agree": 3, "disagree": 0}, "on_each_pair's_order": {"agree": 3, "disagree": 0}, "mean_difference": -0.0133, "mean_absolute_difference_as_percent_of_the_mean_size": 0.0, "mean_absolute_difference_in_changes_between_members_as_percent_of_their_mean_size": 4.0}, "PBEsol against r²SCAN": {"on_each_member's_sign": {"agree": 3, "disagree": 0}, "on_each_pair's_order": {"agree": 3, "disagree": 0}, "mean_difference": 0.193, "mean_absolute_difference_as_percent_of_the_mean_size": 0.1, "mean_absolute_difference_in_changes_between_members_as_percent_of_their_mean_size": 7.4}}}, {"quantity": "F 1s binding energy from the Fermi level, in eV", "methods_and_checks": ["Plane-wave PAW DFT in VASP 6.6.1, as the difference of total energies with and without a core hole, corrected on a surface for the hole's periodic images. Each functional takes the same structure, which r²SCAN+rVV10 in our DFT code relaxed, mostly from a learned potential's proposal. Each element's binding energies are tied to one measured line, so the functionals' agreement on their size shows little, and it's their changes between members that test them. The runs have a frozen core, and on our test molecules r²SCAN's 2p shifts of Al, Si, P and S were on average 6 to 7% larger than all-electron PySCF's, by up to 0.6 eV, and some metals' were off by as large a share or more. A small shift whose initial- and final-state parts nearly cancel can be off by a larger one. A member with unlike atoms of an element gives the sort that its note names. Unless the quantity names an element, that atom can be of another element from one member to the next, as the one that binds comes first. Outside metals each face has its own zero, its vacuum level, so a change of binding energy between faces includes that of their potentials, and spectra wouldn't show it as it stands. Members can differ in their site and coverage, and their own records have the known errors."], "members": [{"member": "CF", "note": "1s of F in CF, bonded to C; its sort is unchecked against measurements", "r²SCAN": 685.89, "RPBE": 685.97, "PBEsol": 686.02}, {"member": "CF2", "note": "1s of F in CF2, bonded to C; its sort is unchecked against measurements", "r²SCAN": 685.86, "RPBE": 685.9, "PBEsol": 685.96}, {"member": "CF3", "note": "1s of F in CF3, bonded to C; its sort is unchecked against measurements", "r²SCAN": 685.86, "RPBE": 685.87, "PBEsol": 685.88}], "agreement": {"margin": 0.1, "all methods": {"on_each_member's_sign": {"agree": 3, "disagree": 0}, "on_each_pair's_order": {"agree": 0, "disagree": 0, "too_close_to_tell": 3}}, "RPBE against r²SCAN": {"on_each_member's_sign": {"agree": 3, "disagree": 0}, "on_each_pair's_order": {"agree": 0, "disagree": 0, "too_close_to_tell": 3}, "mean_difference": 0.0433, "mean_absolute_difference_as_percent_of_the_mean_size": 0.0, "mean_absolute_difference_in_changes_between_members_as_percent_of_their_mean_size": null}, "PBEsol against r²SCAN": {"on_each_member's_sign": {"agree": 3, "disagree": 0}, "on_each_pair's_order": {"agree": 0, "disagree": 0, "too_close_to_tell": 3}, "mean_difference": 0.0833, "mean_absolute_difference_as_percent_of_the_mean_size": 0.0, "mean_absolute_difference_in_changes_between_members_as_percent_of_their_mean_size": null}}}, {"quantity": "shift from the substrate's own line, of a surface atom that the species has changed, in eV", "methods_and_checks": ["Plane-wave PAW DFT in VASP 6.6.1, as the difference of total energies with and without a core hole, corrected on a surface for the hole's periodic images. Each functional takes the same structure, which r²SCAN+rVV10 in our DFT code relaxed, mostly from a learned potential's proposal. Each element's binding energies are tied to one measured line, so the functionals' agreement on their size shows little, and it's their changes between members that test them. The runs have a frozen core, and on our test molecules r²SCAN's 2p shifts of Al, Si, P and S were on average 6 to 7% larger than all-electron PySCF's, by up to 0.6 eV, and some metals' were off by as large a share or more. A small shift whose initial- and final-state parts nearly cancel can be off by a larger one. A member with unlike atoms of an element gives the sort that its note names. Unless the quantity names an element, that atom can be of another element from one member to the next, as the one that binds comes first. Outside metals each face has its own zero, its vacuum level, so a change of binding energy between faces includes that of their potentials, and spectra wouldn't show it as it stands. Members can differ in their site and coverage, and their own records have the known errors."], "members": [{"member": "CF", "note": "2p3/2 of surface Cu bonded to 9 Cu, and to C of the species; its sort is unchecked against measurements", "r²SCAN": 0.18, "RPBE": 0.19, "PBEsol": 0.2}, {"member": "CF2", "note": "2p3/2 of surface Cu bonded to 9 Cu, and to C of the species; its sort is unchecked against measurements", "r²SCAN": 0.16, "RPBE": 0.16, "PBEsol": 0.17}, {"member": "CF3", "note": "2p3/2 of surface Cu bonded to 9 Cu, and to C of the species; its sort is unchecked against measurements", "r²SCAN": 0.15, "RPBE": 0.15, "PBEsol": 0.17}], "agreement": {"margin": 0.1, "all methods": {"on_each_member's_sign": {"agree": 3, "disagree": 0}, "on_each_pair's_order": {"agree": 0, "disagree": 0, "too_close_to_tell": 3}}, "RPBE against r²SCAN": {"on_each_member's_sign": {"agree": 3, "disagree": 0}, "on_each_pair's_order": {"agree": 0, "disagree": 0, "too_close_to_tell": 3}, "mean_difference": 0.00333, "mean_absolute_difference_as_percent_of_the_mean_size": 2.0, "mean_absolute_difference_in_changes_between_members_as_percent_of_their_mean_size": null}, "PBEsol against r²SCAN": {"on_each_member's_sign": {"agree": 3, "disagree": 0}, "on_each_pair's_order": {"agree": 0, "disagree": 0, "too_close_to_tell": 3}, "mean_difference": 0.0167, "mean_absolute_difference_as_percent_of_the_mean_size": 10.2, "mean_absolute_difference_in_changes_between_members_as_percent_of_their_mean_size": null}}}]}